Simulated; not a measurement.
{"formula": "AgAlGeO4", "space_group": "I-4", "property": "elastic stiffness", "method": {"name": "r²SCAN, from the stresses under strains of about 1% with the atoms relaxed, at 0 K", "program": "dft", "known_error": "In our tests of r²SCAN on semiconductors and insulators without moments, the bulk modulus was typically 6% from the measured one (167 crystals), and the shear modulus 4%, mostly too high (57)."}, "notes": ["The constants are the independent ones, in Voigt's notation, with x along a and y in the plane of a and b.", "The first three moduli are a polycrystal's, as Hill's means of Reuss's and Voigt's bounds, and they give the sound speeds and the Debye temperature. The hydrostatic bulk modulus is a single crystal's, in the limit of zero pressure. The minimum conductivity is Cahill's estimate of what vibrations alone would carry in the same solid fully disordered, at high temperature, and isn't the crystal's.", "An elastically stable crystal can still have unstable vibrations.", "The remaining notes are on the crystal's structure and ground state.", "r²SCAN puts Cu's and Ag's filled d levels too high, so such a compound's gap is typically 0.8 to 1.5 eV too narrow, and can close."], "values": {"bulk_modulus_GPa": 78.4, "shear_modulus_GPa": 26.3, "young_modulus_GPa": 71.0, "poisson_ratio": 0.35, "elastically_stable": true, "elastic_constants_GPa": {"C11": 116, "C12": 56.9, "C13": 66.7, "C33": 94.9, "C44": 30.1, "C66": 30.6, "C16": 2.4}, "density_g_per_cm3": 4.5, "hydrostatic_bulk_modulus_GPa": 78.3, "bulk_modulus_bounds_GPa": [78.3, 78.5], "shear_modulus_bounds_GPa": [25.4, 27.2], "universal_anisotropy_index": 0.37, "bulk_over_shear_modulus": 2.98, "young_moduli_along_x_y_z_GPa": [67.1, 67.1, 43.3], "linear_compressibilities_along_x_y_z_per_TPa": [3.77, 3.77, 5.24], "longitudinal_sound_speed_km_per_s": 5.02, "transverse_sound_speed_km_per_s": 2.42, "mean_sound_speed_km_per_s": 2.72, "debye_temperature_K": 333, "minimum_lattice_thermal_conductivity_W_per_m_K": 0.93}, "structure": {"cell": {"a": 5.059, "c": 7.82}, "sites": [["Ag", "2a", 0, 0, 0], ["Al", "2b", 0, 0, 0.5], ["Ge", "2c", 0, 0.5, 0.25], ["O", "8g", 0.1417, 0.2533, 0.3764]], "relaxed_in": "r²SCAN", "starting_structure": "a calculated one from the Alexandria database"}, "ground_state": {"method": "r²SCAN", "program": "dft", "energy_above_hull_meV_per_atom": 63, "magnetic_order": "none"}, "run_times": {"this_property": ["r²SCAN relaxation in a fixed cell for the elastic constants, 4 runs (7 atoms, 6×6×6 k-mesh, 5 steps): 10 to 17 s each on 16 vCPUs (AMD EPYC), summing to 54 s.", "r²SCAN relaxation in a fixed cell for the elastic constants (7 atoms, 6×6×6 k-mesh, 3 steps): 16 s on 4 vCPUs (AMD EPYC).", "Together these used 15 vCPU-minutes."]}}